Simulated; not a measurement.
{"formula": "CdBeSe2", "space_group": "Pmn2_1", "property": "effective masses", "method": {"name": "r²SCAN without spin–orbit coupling or phonons, as the bare bands' conductivity masses, averaged over each edge's carriers at 300 K", "program": "The DFT code and BoltzTraP2 26.3.1", "known_error": "In our tests against HSE06 with spin–orbit coupling, r²SCAN's mean masses were 8% off for the electrons of 12 semiconductors and 13% off for the holes of nine, which were mostly too light."}, "notes": ["A carrier's mass is the harmonic mean over directions.", "The distance to the next band is the least at one k-point, among the states within 0.1 eV of the edge.", "Coordinates of k are in the reciprocal axes of the conventional cell.", "The remaining notes are on the crystal's structure and ground state.", "The gap in r²SCAN is typically 20 to 30% too narrow, by our tests."], "values": {"electron_mass_mₑ": 0.2, "electron_masses_by_direction_mₑ": {"along b": 0.17, "along c": 0.21, "along a": 0.23}, "electron_density_of_states_mass_mₑ": 0.19, "effective_density_of_conduction_states_at_300_K_per_cm3": 2.1e+18, "conduction_bottom_at": "Γ", "distance_to_the_next_conduction_band_eV": 0.43, "hole_mass_mₑ": 0.71, "hole_masses_by_direction_mₑ": {"along a": 0.28, "along c": 1.6, "along b": 13}, "hole_density_of_states_mass_mₑ": 1.6, "effective_density_of_valence_states_at_300_K_per_cm3": 5e+19, "valence_top_at": "zone-boundary point k = (0, 0.5, 0)", "distance_to_the_next_valence_band_eV": 0.35}, "structure": {"cell": {"a": 3.918, "b": 8.101, "c": 5.614}, "sites": [["Cd", "2a", 0, 0.1479, 0], ["Be", "2a", 0, 0.6087, 0.001], ["Se", "2a", 0, 0.4086, 0.2799], ["Se", "2a", 0, 0.8492, 0.1897]], "relaxed_in": "r²SCAN", "starting_structure": "a calculated one from the Alexandria database"}, "ground_state": {"method": "r²SCAN", "program": "dft", "energy_above_hull_meV_per_atom": 57, "magnetic_order": "none"}, "run_times": {"this_property": ["r²SCAN single point with band energies, 2 runs (8 atoms, 48 k-points): 20 s (bands at 66 k-points) and 29 s (bands at 130 k-points) on 4 vCPUs.", "r²SCAN single point with band energies, 4 runs (8 atoms, 48 k-points): from 10 s (bands at 253 k-points) to 14 s (bands at 320 k-points) on 16 vCPUs (AMD EPYC), summing to 50 s.", "BoltzTraP2, band interpolation and Boltzmann transport (8 atoms, 4 bands, 671 irreducible k-points): 25 s on 4 vCPUs (AMD EPYC).", "Together these used 18 vCPU-minutes."]}}